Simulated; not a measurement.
{"formula": "Li2V6O13", "space_group": "C2/m", "property": "magnetocrystalline anisotropy and orbital moments", "method": {"name": "r²SCAN with spin–orbit coupling, by second variation with a local stand-in for r²SCAN's exchange–correlation kernel in the spins' response", "program": "dft", "known_error": "On 20 ferromagnetic metals in our tests, given their measured structures and orders, it had the measured easy direction for 15 and the anisotropy constant within a factor of two for 10, but another order can reverse its sign."}, "notes": ["These values belong to the calculated collinear order, which may well not be the real one, and another order would have others.", "The finest k-mesh has 1,536 points, with 133 empty bands and a smearing of 0.1 eV.", "An element's sites are numbered as they come in the structure.", "The remaining notes are on the crystal's structure and ground state.", "r²SCAN+U can choose the wrong magnetic order, or give one to a crystal that really has none.", "A U can give moments to a compound with one d electron that really has none, as it does the metal SrVO₃, and VO₂, whose ions really pair."], "caution": "The crystal's structure or ground state is in some doubt; see the notes after the results.", "structure": {"cell": {"a": 11.85, "b": 3.642, "c": 10.996, "beta": 100.36}, "sites": [["Li", "4i", 0.4048, 0, 0.857], ["V", "4i", 0.0921, 0, 0.6063], ["V", "4i", 0.1445, 0, 0.9514], ["V", "4i", 0.2047, 0, 0.3609], ["O", "2a", 0, 0, 0], ["O", "4i", 0.0689, 0, 0.4285], ["O", "4i", 0.1115, 0, 0.8005], ["O", "4i", 0.1541, 0, 0.2114], ["O", "4i", 0.261, 0, 0.5963], ["O", "4i", 0.3186, 0, 0.9929], ["O", "4i", 0.3751, 0, 0.3739]], "relaxed_in": "r²SCAN+U (U = 1 eV on V)", "starting_structure": "a measured one from the Crystallography Open Database"}, "values": {"anisotropy_constant_MJ_per_m3": null}, "ground_state": {"method": "r²SCAN+U", "program": "dft", "energy_above_hull_meV_per_atom": 53, "magnetic_order": "ferromagnetic", "kind_of_order_is_decided_in_this_method": false}, "notes_on_the_results": {"notes": ["None of the figures below is given as a value, since it is an oxide or a halide that comes out as a metal, which is often false and then spoils the anisotropy.", "Spin–orbit coupling is added to the collinear state by second variation. In r²SCAN the spin moments within atomic spheres are V1 1.09, V2 0.61, V3 0.61, O2 −0.06, O3 −0.08, O4 −0.06, O7 −0.05 μB. This calculation leaves out the U, so its moments and gap differ from the ground state's. The net spin moment gives μ₀M = 0.30 T.", "The easiest direction comes out as [1 0 0.73]. Spins along b cost 0.0116 meV per magnetic atom more, and along [−0.53 0 1], the hardest, 0.0192. The barrier between the first two is K = 0.048 MJ/m³, to within about 0.001 from the k-points and their smearing.", "Orbital moments within atomic spheres, in second variation, with the spins along [1 0 0.73] and then along b, and positive where parallel to the atom's spin: V1 −0.025 and −0.027; V2 −0.014 and −0.012; V3 −0.016 and −0.012 μB.", "The remaining notes are on the crystal's structure and ground state.", "The magnetic order is undecided, since the lowest states are too close to rank with confidence.", "The crystal comes out as a metal with its U, which suits insulators: a U favours moments, and an order of charges or orbitals that would open a gap can be missed."]}, "run_times": {"this_property": ["r²SCAN single point with force-theorem magnetic anisotropy, 2 runs (21 atoms, 192 k-points, spin-polarised): 86 s and 4.9 min (1,536-point k-mesh for the non-self-consistent bands) on 16 vCPUs (AMD EPYC).", "pymatgen, Ewald sums of magnetic dipoles: 1 s on 4 vCPUs (AMD EPYC).", "Together these used 1.7 vCPU-hours."]}}